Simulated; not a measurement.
{"formula": "KTlAg2Br6", "space_group": "R3", "property": "band gap", "method": {"name": "HSE06, without phonons or spin–orbit coupling, but for the values that name the coupling", "program": "dft", "known_error": "In our tests on 80 compounds of Cu or Ag, HSE06 missed the measured gap by 0.35 eV on average, and was usually too narrow."}, "notes": ["HSE06's band edges were sought on its k-mesh, at points where the ground state's bands lie at or near their edges, and where its own levels pointed to a narrower gap. So a place that symmetry doesn't fix is usually taken from those bands, and is only rough.", "The change that spin–orbit coupling makes to the gap is from HSE06 made self-consistent with it.", "In our tests on five halides of Tl or Pb, HSE06's gap with the coupling was 0.4 to 1.0 eV narrower than the measured one.", "Coordinates of k are in the reciprocal axes of the conventional cell."], "structure": {"cell": {"a": 7.211, "c": 20.05}, "sites": [["K", "3a", 0, 0, 0], ["Tl", "3a", 0, 0, 0.4832], ["Ag", "3a", 0, 0, 0.2972], ["Ag", "3a", 0, 0, 0.815], ["Br", "9b", 0, 0.341, 0.8888], ["Br", "9b", 0.0081, 0.6045, 0.0617]], "relaxed_in": "r²SCAN+rVV10", "starting_structure": "a calculated one from the Alexandria database"}, "values": {"band_gap_eV": 1.27, "gap_type": "indirect, but nearly direct", "valence_top_at": "near k = (0, 0, 0.21)", "conduction_bottom_at": "Γ", "least_direct_gap_eV": 1.28, "least_direct_gap_at": "near k = (0.02, −0.01, 0.07)", "band_gap_with_spin_orbit_eV": 1.26, "least_direct_gap_with_spin_orbit_eV": 1.27}, "ground_state": {"method": "r²SCAN+rVV10", "program": "dft", "energy_above_hull_meV_per_atom": 39, "band_gap_eV": 0.53, "band_gap_with_spin_orbit_eV": 0.53, "magnetic_order": "none"}, "notes_on_the_results": {"notes": ["At their nearest, the two edges' k-points lie 0.07 Å⁻¹ apart.", "The coupling changes the ground state's gap by at most a third, and on average narrows its direct gaps by under a third of the least one, so the bands are taken not to be inverted by it."]}, "run_times": {"this_property": ["HSE06 single point with band energies, 3 runs (10 atoms): from 31 s (3×3×3 k-mesh, bands at 5 k-points) to 61 s (50 k-points, bands at 4 k-points) on 16 vCPUs (Intel Xeon), summing to 2.5 min.", "HSE06+SOC single point with band energies (10 atoms, 50 k-points, bands at 2 k-points): 5.5 min on 32 vCPUs (Intel Xeon).", "Together these used 3.6 vCPU-hours."]}}